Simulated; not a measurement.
{"formula": "AgNbO3", "space_group": "Pbcm", "property": "relaxed structure and ground state", "method": {"name": "B3LYP", "program": "dft", "in_general": "The crystal is relaxed with density functional theory in a plane-wave PAW code, using B3LYP, a hybrid functional that was fitted to molecules, with a fifth of exact exchange, with spin. DFT starts from a learned potential's guess (PET-MAD or PET-OMat) where that lies near the starting structure, and from the starting structure too where the guess goes far. A few collinear magnetic orders are tried wherever a moment survives, and the relaxation keeps the starting symmetry unless such an order lowers it. All this is at 0 K, for perfectly ordered crystals, without zero-point energy, spin–orbit coupling, a Hubbard U or long-range dispersion forces. Here r²SCAN relaxes each crystal first and searches its magnetic orders. B3LYP then relaxes it again on a coarser k-mesh, and its energy is corrected to the usual mesh by the change that r²SCAN shows between the two. In HSE06, where we tested it, that leaves an error of about 2 meV per atom in an insulator, and up to 20 in a metal. Where both functionals give a crystal no moments and a gap of over 0.15 eV, and r²SCAN shows that the coarser mesh displaces its structure, that is corrected in the same way."}, "structure": {"cell": {"a": 5.662, "b": 5.733, "c": 15.668}, "sites": [["Ag", "4c", 0.2398, 0.25, 0], ["Ag", "4d", 0.2378, 0.2169, 0.25], ["Nb", "8e", 0.257, 0.7144, 0.125], ["O", "4c", 0.8015, 0.25, 0], ["O", "4d", 0.296, 0.7704, 0.25], ["O", "8e", 0.041, 0.0276, 0.6379], ["O", "8e", 0.4681, 0.039, 0.1121]], "relaxed_in": "B3LYP", "starting_structure": "a measured one from the Crystallography Open Database", "before_relaxation": {"space_group": "Pbcm", "cell": {"a": 5.546, "b": 5.603, "c": 15.636}, "sites": [["Ag", "4c", 0.2445, 0.25, 0], ["Ag", "4d", 0.2423, 0.2274, 0.25], ["Nb", "8e", 0.2548, 0.7234, 0.125], ["O", "4c", 0.8043, 0.25, 0], ["O", "4d", 0.3022, 0.7664, 0.25], ["O", "8e", 0.0334, 0.0273, 0.6387], ["O", "8e", 0.4662, 0.0364, 0.1113]]}}, "values": {"volume_Å3_per_atom": 12.71, "density_g_per_cm3": 6.5, "formation_energy_eV_per_atom": -2.101, "band_gap_eV": 3.83, "least_direct_gap_eV": 3.88, "magnetic_order": "none"}, "measured": ["Measured at 292 K: a = 5.546 Å, b = 5.603 Å and c = 15.636 Å (Fábry et al., Acta Crystallographica C, 2000; COD 1100916). The relaxed volume is 4.7% larger. In the measured cell, the relaxed fractional coordinates put every atom within 0.07 Å of its measured place."], "notes_on_the_results": {"notes": ["Relaxed AgNbO₃: space group Pbcm, 40 atoms in the primitive cell, 12.71 Å³ per atom, 6.50 g/cm³", "Neighbours: Ag1 has 9 O at 2.48 to 2.93 Å [3 more O at 3.12 to 3.18 Å]. Ag2 has 9 O at 2.54 to 3.04 Å [1 more O at 3.19 Å]. Nb has 6 O at 1.86 to 2.25 Å [NbO₆ octahedron, uneven bonds, angles 82 to 99°]. O1 has 2 Nb at 2.00 Å (161° apart) and 3 Ag (1 at 2.48 and 2 at 2.88 Å). O2 has 2 Nb at 2.00 Å (157° apart) and 3 Ag (1 at 2.58, 1 at 2.66 and 1 at 3.04 Å). O3 and O4 have 2 Nb (1 at 1.86 and 1 at 2.22 to 2.25 Å) (153 to 166° apart) and 3 Ag at 2.49 to 2.93 Å. The shortest Ag–Nb distance is 3.31 Å, Nb–Nb 3.92 Å and Ag–Ag 3.92 Å.", "Formation energy: −2.101 eV per atom, from fcc Ag (space group Fm-3m), bcc Nb (space group Im-3m) and O₂ molecules.", "Magnetism: no moments.", "r²SCAN had relaxed the crystal to 12.24 Å³ per atom.", "Band gap (B3LYP): 3.83 eV, indirect, from a point near k = (0.4, 0.13, 0) to a point near k = (0.48, 0.47, 0). The least direct gap is 3.88 eV, at a point near k = (0.48, 0.47, 0). On this structure r²SCAN's gap is 2.39 eV, and its least direct gap is 2.42 eV. Here k is in the reciprocal axes of the conventional cell."]}, "run_times": {"this_calculation": ["The learned potential PET-MAD, first guess at the structure, which DFT may not use (40 atoms): 9 s on 4 vCPUs (AMD EPYC).", "r²SCAN single point, 2 runs (40 atoms): 17 s (12 k-points) and 35 s (18 k-points, spin-polarised) on 4 vCPUs (AMD EPYC).", "r²SCAN single point, 2 runs (40 atoms): 14 s (100 k-points) and 19 s (80 k-points) on 16 vCPUs.", "r²SCAN relaxation (40 atoms, 18 k-points, 7 steps): 12 s on 16 vCPUs (AMD EPYC).", "B3LYP relaxation (40 atoms, 12 k-points, 7 steps): 1.9 min on 16 vCPUs (AMD EPYC).", "r²SCAN single point with band energies, 6 runs (40 atoms, 18 k-points): from 7 s (bands at 10 k-points) to 30 s (bands at 39 k-points) on 16 vCPUs, summing to 99 s.", "B3LYP single point with band energies (40 atoms, 18 k-points, bands at 4 k-points): 55 s on 16 vCPUs (AMD EPYC).", "Together these used 88 vCPU-minutes."]}}